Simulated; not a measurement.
{"formula": "Ca3Ta2O8", "space_group": "C2/c", "property": "band gap under pressure", "method": {"name": "r²SCAN, from cells of slightly less and more volume with the shape and atoms relaxed, at 0 K", "program": "dft", "known_error": "In our tests of r²SCAN on nine mostly stiff crystals without moments, the gap's dE/d ln V was on average 1.0 eV from the measured one and its dE/dP 7 meV per GPa, though a soft crystal's error per GPa can be many times that."}, "notes": ["The slopes leave out spin–orbit coupling, which can change them.", "The remaining notes are on the crystal's structure and ground state.", "In a wide-gap oxide of Ti, V, Nb, Ta, Mo or W, the gap in r²SCAN is typically 0 to 15% below the measured edge of absorption, by our tests."], "caution": "Some of these results are doubtful; see the notes after them.", "structure": {"cell": {"a": 9.974, "b": 8.774, "c": 9.088, "beta": 113.41}, "sites": [["Ca", "4e", 0, 0.2223, 0.25], ["Ca", "8f", 0.1695, 0.0663, 0.0018], ["Ta", "8f", 0.0764, 0.3576, 0.6214], ["O", "8f", 0.023, 0.4199, 0.1122], ["O", "8f", 0.0602, 0.1583, 0.5293], ["O", "8f", 0.1228, 0.3117, 0.8566], ["O", "8f", 0.2227, 0.0955, 0.3169]], "relaxed_in": "r²SCAN", "starting_structure": "a calculated one from the Alexandria database"}, "values": {"gap_slope_with_pressure_meV_per_GPa": 4.5, "gap_slope_with_log_volume_eV": -0.49, "least_direct_gap_slope_with_log_volume_eV": -0.55, "hydrostatic_bulk_modulus_GPa": 109}, "ground_state": {"method": "r²SCAN", "program": "dft", "energy_above_hull_meV_per_atom": 58, "band_gap_eV": 4.72, "band_gap_with_spin_orbit_eV": 4.68, "magnetic_order": "none"}, "notes_on_the_results": {"notes": ["With 2% less and more volume (steps of 0.02 in ln V), and the shape and atoms relaxed, the pressure changes by +2.29 and −2.09 GPa, which is a bulk modulus of 109 GPa. Each 1% of volume changes a by 0.33%, b by 0.23% and c by 0.40%, and the angles too.", "The r²SCAN gap changes by +14 meV when squeezed and by −6 meV when stretched, so dE/d ln V is −0.49 eV and dE/dP is 4.5 meV per GPa. The two sides differ, so that slope is rough.", "The least direct gap changes by +15 meV when squeezed and by −7 meV when stretched, so its dE/d ln V is −0.55 eV and its dE/dP is 5.0 meV per GPa. The two sides differ, so that slope is rough.", "A slope of under 1 eV in the volume is within the method's error, so even its sign is unsure.", "The remaining notes are on the crystal's structure and ground state.", "Another structure of this formula, one from the Materials Project in space group I4_1/a, lies 33 meV per atom below the crystal."]}, "run_times": {"this_property": ["r²SCAN relaxation in a fixed cell, 9 runs (26 atoms, 128 k-points): from 17 s (4 steps) to 39 s (5 steps) on 16 vCPUs (AMD EPYC), summing to 4.1 min.", "r²SCAN single point with band energies, 3 runs (26 atoms, 32 k-points, bands at 42 k-points): 11 to 12 s each on 16 vCPUs (AMD EPYC), summing to 35 s.", "Together these used 75 vCPU-minutes."]}}